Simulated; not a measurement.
{"formula": "La2TiO5", "space_group": "Pnma", "property": "point defect", "of": {"defect": "Cl on O's site", "site": ["O", "4c", 0.2618, 0.25, 0.3758]}, "method": {"name": "HSE06 supercell at one k-point, with the atoms held where r²SCAN left them after a search in PBEsol, and corrected for its size, with a higher spin's energy counted from its closed shell's by a second code", "program": "VASP 6.6.1, with our DFT code for the band gap and the permittivities, our DFT code for the energy of a higher spin against its closed shell, and pydefect 0.10.1 for the correction", "known_error": "Twenty donors' levels were 0.13 eV from measured ones on average, but the eight deeper than 0.1 eV were 0.3 off and the worst 1.2. None of those checks against measurement had a state whose energy was counted from its closed shell's by a second code, as one is here."}, "notes": ["The remaining notes are on the crystal's structure and ground state.", "In a wide-gap oxide of Ti, V, Nb, Ta, Mo or W, the gap in r²SCAN is typically 0 to 15% below the measured edge of absorption, by our tests."], "caution": "Some of these results are doubtful; see the notes after them.", "structure": {"cell": {"a": 11.038, "b": 3.929, "c": 11.431}, "sites": [["La", "4c", 0.096, 0.25, 0.2157], ["La", "4c", 0.1364, 0.25, 0.5608], ["Ti", "4c", 0.1935, 0.25, 0.8722], ["O", "4c", 0.0385, 0.25, 0.8299], ["O", "4c", 0.2264, 0.25, 0.0337], ["O", "4c", 0.2618, 0.25, 0.3758], ["O", "4c", 0.2811, 0.25, 0.7298], ["O", "4c", 0.4915, 0.25, 0.102]], "relaxed_in": "r²SCAN", "starting_structure": "a measured one from the Crystallography Open Database"}, "values": {"host_band_gap_eV": 5.12, "stable_charges": [1, 0, -1], "transition_levels": [{"charges": "+1/0", "above_valence_band_eV": 4.0, "below_conduction_band_eV": 1.13}, {"charges": "0/-1", "above_valence_band_eV": 4.22, "below_conduction_band_eV": 0.9}]}, "ground_state": {"method": "r²SCAN", "program": "our DFT code", "energy_above_hull_meV_per_atom": 0, "magnetic_order": "none"}, "notes_on_the_results": {"notes": ["Charges from +1 to −1 were calculated, in a supercell of 96 atoms whose images lie 11.0 Å apart. There, at one mean-value k-point, away from Γ, VASP relaxed 14 defect structures with PBEsol, and then, with r²SCAN, the best at each charge that the defect held. A relaxation stops, often at its first step in the second functional, once it is predicted to gain under 4 meV more in the first or 8 meV in the second, and that gain is counted. One that runs out of steps may have up to 50 meV left. The size correction (after Kumagai and Oba) uses a static permittivity of 15 to 72 by axis. Of three sites it is on the one that is lowest at a charge of +1, by 0.07 and 0.66 eV in PBEsol. Its other charges were started only there, and on another site its levels may differ. Of the five sites that O has, only three were calculated.", "VASP then ran HSE06 on three of the defect's structures and on the perfect cell, with the atoms held. Those are the states that were stable in r²SCAN or might become so, and the hybrid hasn't tested any other charge. The valence-band top is the perfect cell's highest level, moved by r²SCAN's step from its k-point to the true top, and the gap of 5.1 eV is HSE06's by our DFT code.", "As the Fermi level rises through the gap, the defect's charge goes from +1 to 0, then −1. (+1/0) lies 4.00 eV above the valence-band top and 1.13 eV below the conduction-band bottom. (0/−1) lies 4.22 eV above the valence-band top and 0.90 eV below the conduction-band bottom.", "Counting from the valence-band top, the study from r²SCAN's energies, in the same gap, has (+1/0) at 4.09 eV; (0/−1) at 4.26 eV.", "At a charge of +1, it has 3 Ti at 2.77 to 3.47 Å, 6 O at 2.82 to 3.32 Å and 4 La at 2.86 to 3.55 Å, where O had 2 Ti at 2.03 Å, 2 La at 2.53 to 2.59 Å and 4 O at 2.67 to 3.00 Å (of which 1 La is now 5.05 Å away), and lies 2.1 Å off the site. At a charge of 0, with one unpaired electron and 90% of the atoms' spin on one Ti, it has 3 Ti at 2.69 to 3.21 Å, 6 O at 2.84 to 3.18 Å and 4 La at 2.89 to 3.64 Å, where O had 2 Ti at 2.03 Å, 2 La at 2.53 to 2.59 Å and 4 O at 2.67 to 3.00 Å (of which 1 La is now 5.25 Å away), and lies 2.4 Å off the site. At a charge of −1, with two unpaired electrons and 80% of the atoms' spin on two Ti, it has 3 Ti at 2.83 to 3.26 Å, 7 O at 2.87 to 3.33 Å and 4 La at 2.91 to 3.54 Å, where O had 2 Ti at 2.03 Å, 2 La at 2.53 to 2.59 Å and 4 O at 2.67 to 3.00 Å (of which 1 La is now 5.10 Å away), and lies 2.4 Å off the site.", "Where a closed shell's last filled and first empty orbitals lay close in energy and were at least partly localised, our DFT code relaxed it in r²SCAN both without spin and as a triplet. For the charge of −1, where they lay 0.72 eV apart, the triplet lies 0.05 eV higher than the closed shell. So the spin at −1 is unsure in r²SCAN. Our DFT code then ran HSE06 on both spins, each held at its own structure in r²SCAN. The higher spin's energy is VASP's for the closed shell plus our DFT code's difference, and its atoms' spins are our DFT code's, by Hirshfeld's partition. In HSE06 the triplet at −1 is 0.35 eV lower than the closed shell, and takes its place. No state with opposed spins and no net moment was sought.", "Each charge's spin was chosen at a k-point that splits degenerate levels, and in PBEsol unless another came close there or a triplet was run as above, so a higher one may be the true one. At a charge of +1, 0 and −1 it has moved so far that it is really an interstitial beside a vacancy. Only the nearest neighbours are listed, so longer bonds may be left out.", "The charge 0 is stable by only 0.11 eV, which is within this method's error, so it may not be stable at all. In the study in r²SCAN, the last electron at a charge of −1 is bound hardly more deeply, if at all, than one that traps itself in the perfect crystal, which gains 0.76 eV with its self-interaction avoided. So it may belong or pass to the host, and that charge may not be stable. In such a compound of Ti, HSE06's gap may be too wide as well as too narrow, and the levels' depths err with it."]}, "run_times": {"this_property": ["Our DFT code, r²SCAN single point (32 atoms, 20 k-points): 21 s on 4 vCPUs (AMD EPYC).", "Our DFT code, HSE06 single point with band energies (32 atoms, 12 k-points, bands at 2 k-points): 4.9 min on 16 vCPUs (AMD EPYC).", "Our DFT code, r²SCAN single point with band energies (32 atoms, 48 k-points, bands at 4 k-points): 12 s on 16 vCPUs (AMD EPYC).", "Our DFT code, r²SCAN DFPT Γ-point phonons, permittivity and Born charges with their ground state (32 atoms, 20 k-points, further k-points of its own for the field's response): 1.9 min on 16 vCPUs (AMD EPYC).", "pydefect, finite-size charge corrections, 17 runs: 3 to 5 s each on 4 vCPUs (AMD EPYC), summing to 62 s.", "Our DFT code, r²SCAN relaxation of a supercell's atoms, to compare its spins (96 atoms, 1 k-point, 3 steps): 6.1 min on 4 vCPUs (Intel Xeon).", "Our DFT code, r²SCAN relaxation of a supercell's atoms, to compare its spins (96 atoms, 1 k-point, spin-polarised, 8 steps): 4.9 min on 16 vCPUs (Intel Xeon).", "Our DFT code, HSE06 single point of a supercell, to compare its spins, 2 runs (96 atoms, 1 k-point): 4.5 min and 11 min (spin-polarised) on 4 vCPUs (Intel Xeon).", "Its runs, timed or not, include those on the perfect crystal, and the semilocal search for the defect's structures."]}}